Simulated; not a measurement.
{"fragment": "C", "formula": "C", "face": "Ir(100)", "about": "Part of a network of reactions for the thermal atomic layer deposition of Ir on itself. The slab was cut from the crystal at rev-vdW-DF2's lattice (a = 3.859 Å), and is 7.7 Å thick, with its lowest 60% of atoms held. In rev-vdW-DF2 its surface energy is 22% above that of the lowest face that was tried, (111). In rev-vdW-DF2's tests of this slab with Cl, CO and an adatom, a finer k-mesh than the energies' moved an energy of adsorption by up to 0.009 eV (0.5%), a wider cell (where the site was the same) by 0.02 eV (0.9%), and more held layers by 0.06 eV (3.3%), where the percentages are of those energies' mean size. This face is as it was cut. A real clean Ir(100) takes on a denser, nearly hexagonal top layer, which many adsorbates undo, and which wasn't calculated.", "method": "Plane-wave PAW DFT. rev-vdW-DF2 made the structures and vibrations, from starts that learned potentials proposed, and r²SCAN+rVV10, optB88-vdW and RPBE are single points on those structures. optB88-vdW is close kin to rev-vdW-DF2, so their agreement shows little, and RPBE has no dispersion, so it binds large fragments too weakly. A star marks what is adsorbed. Each fragment is alone in its cell on a clean face, where a film that grows is crowded and rough. Energies are electronic, with no zero-point energy unless they say so. The slab is Ir80, with its lowest 48 atoms held, in a cell of 1.19 nm² by 22.5 Å, with a dipole correction. Its k-mesh is 2×2 shifted for structures and 3×3 shifted for energies, which are extrapolated from a Gaussian smearing of 0.2 eV. Each energy had a search for lower electronic states. rev-vdW-DF2's also tested for a magnet, and the other methods have spin only where it found one. Free molecules and solids were relaxed in rev-vdW-DF2 too, in cells and meshes of their own, and each method has one cutoff for them and the slab. Atoms count as bonded within 1.22 times the sum of their covalent radii plus 0.1 Å, and hollows of different stacking aren't told apart. Wavenumbers are with the slab held still, so by the reduced mass the stretch of a bond to one of its atoms is too low, by up to about half where that atom is much the lighter.", "search": "The learned potential PET-MAD relaxed 32 starts, which were made by docking it at random sites. Another learned potential relaxed 48 more starts. DFT relaxed 2 of the proposed structures.", "known_errors": ["Against 9 binding energies of H, O and small molecules on Ru, Rh and Ir, derived from measurements, the mean absolute error was 0.33 eV (29% of the mean size) in rev-vdW-DF2, 0.49 (43%) in r²SCAN+rVV10, 0.33 (29%) in optB88-vdW and 0.29 (25%) in RPBE. In rev-vdW-DF2, all of them were too strong. RPBE's error is mostly that of NH₃ and two alkanes, which it binds too weakly or not at all. In rev-vdW-DF2, 7 differences between them of over 0.2 eV (0.61 on average) were 25% off, and 100% had the right sign. So rev-vdW-DF2 missed our pass mark (0.2 eV and 25%, with differences under 50% off and 85% right in sign). Trends between faces are barely tested. No measured case had a halogen, a precursor or a large ligand, or was on Mo or a compound.", "A random 75 early fragments were searched again, about three times as hard and from another seed. In rev-vdW-DF2 that found a state over 0.1 eV lower (3% of a mean formation energy) in 6 of them, by at most 0.8 eV. The larger ones among them had had about 50 to 65 starts on PET-MAD, where later ones have 112."], "formation_energy_eV": {"reaction": "CH4(g) → C* + 2 H2(g)", "rev-vdW-DF2": 0.9, "r²SCAN+rVV10": 0.93, "optB88-vdW": 1.0, "RPBE": 1.21, "range": "0.31 eV, 31% of their mean size (0.10 eV without RPBE)", "signs": "agree"}, "in_rev-vdW-DF2": {"bonded": "C to 4 Ir", "bonds_to_the_slab_Å": {"C1–Ir(s)": [2.04, 2.04, 2.04, 2.04]}, "bader_charge_e": -0.57, "work_function_eV": {"clean": 5.81, "with_it": 5.83}, "d_band_centre_of_the_bonded_atoms_when_clean_eV": -2.02, "largest_move_of_a_slab_atom_Å": 0.08, "wavenumbers_cm-1": "362 475 477", "poses_and_their_eV_above_it_on_the_structures_mesh": [["C to 4 Ir", 0.0], ["C to 2 Ir", 0.95]], "structure_Å": "C1 0.00 0.00 0.69; Ir(s) -1.38 -1.38 0.08; Ir(s) -1.38 1.38 0.08; Ir(s) 1.38 -1.38 0.08; Ir(s) 1.38 1.38 0.08"}, "run_times": ["a search for a fragment's poses with the learned potential PET-MAD (81 atoms): 130 s on 16 vCPUs (Intel Xeon).", "relaxations with a learned potential, and not DFT (81 atoms): 2 s on one shared H100.", "rev-vdW-DF2 relaxation of a slab, 3 runs (80 to 81 atoms): 58 to 83 s each on 16 vCPUs (AMD EPYC, Intel Xeon).", "rev-vdW-DF2 single point on a slab, with a search for lower electronic states, 3 runs (80 to 81 atoms): 42 to 414 s each on 16 vCPUs (AMD EPYC).", "r²SCAN+rVV10 single point on a slab, with a search for lower electronic states, 2 runs (80 to 81 atoms): 184 to 349 s each on 16 vCPUs (AMD EPYC, Intel Xeon).", "optB88-vdW single point on a slab, with a search for lower electronic states, 2 runs (80 to 81 atoms): 90 to 99 s each on 16 vCPUs (AMD EPYC, Intel Xeon).", "RPBE single point on a slab, with a search for lower electronic states, 2 runs (80 to 81 atoms): 54 to 84 s each on 16 vCPUs (Intel Xeon).", "rev-vdW-DF2 force constants of an adsorbate by finite differences in the DFT code (81 atoms): 123 s on 16 vCPUs (AMD EPYC)."]}